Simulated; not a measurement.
{"formula": "C21H15BrO", "space_group": "Cc", "property": "spin–orbit splittings at the band edges", "method": {"name": "r²SCAN with spin–orbit coupling", "program": "dft", "known_error": "In our tests on 11 semiconductors with no atom heavier than tellurium, r²SCAN's split-off energies were typically 5% under the measured ones (in Carrier and Wei, arXiv:cond-mat/0403409), while its gaps are usually too narrow, and its spin splittings have had only one test against measurement (Sakano et al., arXiv:1205.3005)."}, "notes": ["The bands, and so the gap, were made self-consistent with spin–orbit coupling, with no atom moved.", "Coordinates of k are in the reciprocal axes of the conventional cell.", "The remaining notes are on the crystal's structure and ground state.", "In a crystal of molecules, the gap in r²SCAN+rVV10 was typically 35 to 45% narrower than by G₀W₀ in our tests."], "values": {"r²SCAN_gap_without_the_coupling_eV": 2.29, "r²SCAN_gap_with_the_coupling_eV": 2.29, "valence_top_at": "near k = (0.58, 0.25, −0.38)", "conduction_bottom_at": "zone-boundary point k = (1, 0, 0)", "valence_spin_splitting_meV": 1, "conduction_spin_splitting_meV": 0, "conduction_spin_splitting_coefficient_α_eV_Å": "under 0.05"}, "structure": {"cell": {"a": 36.859, "b": 6.976, "c": 5.92, "beta": 92.23}, "sites": [["C", "4a", 0, 0.1622, 0], ["C", "4a", 0.014, 0.3363, 0.5915], ["C", "4a", 0.0351, 0.1666, 0.9233], ["C", "4a", 0.043, 0.2515, 0.716], ["C", "4a", 0.0802, 0.2521, 0.6312], ["C", "4a", 0.0872, 0.3245, 0.4163], ["C", "4a", 0.11, 0.1805, 0.7608], ["C", "4a", 0.122, 0.3277, 0.3369], ["C", "4a", 0.1448, 0.1846, 0.6823], ["C", "4a", 0.1517, 0.2585, 0.4675], ["C", "4a", 0.1872, 0.2594, 0.3714], ["C", "4a", 0.2192, 0.2161, 0.4762], ["C", "4a", 0.2525, 0.2143, 0.347], ["C", "4a", 0.288, 0.2291, 0.4743], ["C", "4a", 0.2907, 0.3067, 0.6916], ["C", "4a", 0.3195, 0.1733, 0.3682], ["C", "4a", 0.3244, 0.331, 0.8009], ["C", "4a", 0.3534, 0.1936, 0.4764], ["C", "4a", 0.3552, 0.2732, 0.6921], ["C", "4a", 0.4716, 0.2565, 0.3716], ["C", "4a", 0.479, 0.1674, 0.1686], ["H", "4a", 0.0185, 0.4078, 0.4328], ["H", "4a", 0.0565, 0.1003, 0.0265], ["H", "4a", 0.0653, 0.3791, 0.3077], ["H", "4a", 0.1062, 0.12, 0.9265], ["H", "4a", 0.1265, 0.3853, 0.1701], ["H", "4a", 0.1669, 0.1269, 0.7878], ["H", "4a", 0.1878, 0.2987, 0.1934], ["H", "4a", 0.2213, 0.1817, 0.6548], ["H", "4a", 0.2668, 0.3505, 0.7785], ["H", "4a", 0.3171, 0.1126, 0.1998], ["H", "4a", 0.3265, 0.393, 0.9683], ["H", "4a", 0.3777, 0.1483, 0.3949], ["H", "4a", 0.4442, 0.2614, 0.431], ["H", "4a", 0.4575, 0.0978, 0.0693], ["H", "4a", 0.4949, 0.406, 0.6601], ["O", "4a", 0.2516, 0.2033, 0.1394], ["Br", "4a", 0.401, 0.3013, 0.8467]], "relaxed_in": "r²SCAN+rVV10", "starting_structure": "a measured one from the Crystallography Open Database"}, "ground_state": {"method": "r²SCAN+rVV10", "program": "dft", "energy_above_hull_meV_per_atom": 193, "magnetic_order": "none"}, "notes_on_the_results": {"notes": ["Without the coupling, neither edge is a threefold level that lies clear of the other bands, so no split-off energy is given.", "Spins at the valence edge: the band's two branches lie within 1 meV of each other. The edge is a valley away from the k-points at which time reversal makes them meet, so it has no linear coefficient.", "Spins at the conduction edge: the band's two branches lie within 1 meV of each other. Near the zone-boundary point k = (1, 0, 0) they have no splitting that is linear in k, or one with a coefficient under 0.05 eV Å.", "The remaining notes are on the crystal's structure and ground state.", "Its volume ends 9% smaller than in the measured structure from which it began. The calculation leaves out thermal and zero-point expansion."]}, "run_times": {"this_property": ["r²SCAN single point, 2 runs (76 atoms): 9 s (20 k-points) and 18 s (63 k-points) on 16 vCPUs (AMD EPYC).", "r²SCAN single point with band energies, 3 runs (76 atoms, 20 k-points): from 16 s (bands at 15 k-points) to 26 s (bands at 35 k-points) on 16 vCPUs (AMD EPYC), summing to 65 s.", "r²SCAN+SOC single point with band energies (76 atoms, 20 k-points, with a search for the band edges over many further k-points): 95 s on 16 vCPUs (AMD EPYC).", "Together these used 50 vCPU-minutes."]}}